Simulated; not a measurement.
{"formula": "TaNbW2S8", "space_group": "Pmm2", "property": "relaxed structure and formation energy", "method": {"name": "r²SCAN+rVV10", "program": "our DFT code", "known_error": "On layered crystals in our tests, it missed measured formation enthalpies by 0.08 eV per atom and volumes by 1.9% on average. Its competing phases and elements may have used any of our builds. Put on one zero, their energies agreed within 0.13 meV per atom in nine of ten, but about one magnetic run in fifty ended in another state."}, "notes": ["A learned potential took the relaxation's first steps, and DFT finished it. No distortion of lower symmetry was looked for, except any that an order of spins or orbitals brings, so the crystal may be unstable against one.", "The values with spin–orbit coupling rest on a further run, with no atom moved. All the others leave it out. In our tests on six compounds, our DFT code and VASP differed by 0.01 eV per atom on average in the coupling's effect on the formation energy.", "The hull is built from a list of measured and predicted phases of these elements, in the same method. Most of those were relaxed by a learned potential and then loosely by DFT, which in a few left the potential's cell as it was.", "In our tests the cohesive energies of 22 transition metals missed by 0.4 eV per atom on average, and a compound carries its elements' errors in proportion.", "The states at the Fermi level are averaged over about 0.1 eV.", "A label such as W1 counts that element's sites, in the structure's order.", "The formation energy is relative to bcc Ta, bcc Nb, bcc W and orthorhombic S₈.", "Our list of phases has no other structure of this formula, so none was compared."], "values": {"formation_energy_eV_per_atom": -1.052, "energy_above_hull_meV_per_atom": 15, "cohesive_energy_eV_per_atom": 5.76, "band_gap_eV": 0.0, "states_at_fermi_level_per_eV_per_atom": 0.37, "unenhanced_sommerfeld_coefficient_mJ_per_K2_per_mol_of_atoms": 0.87, "density_g_per_cm3": 6.59, "volume_Å3_per_atom": 18.85, "magnetic_order": "none", "formation_energy_with_spin_orbit_eV_per_atom": -1.042, "band_gap_with_spin_orbit_eV": 0.0, "states_at_fermi_level_with_spin_orbit_per_eV_per_atom": 0.38, "dimensions_of_bonding": 2, "is_polar": true, "nearest_neighbours_Å": {"W–S": 2.41, "Ta–S": 2.44, "Nb–S": 2.45}, "neighbours": {"Ta": "6 S (4 at 2.44 and 2 at 2.47 Å), 4 W (2 at 3.22 and 2 at 3.30 Å) and 2 Ta at 3.26 Å [TaS₆ trigonal prism]", "Nb": "6 S (4 at 2.45 and 2 at 2.47 Å), 4 W (2 at 3.21 and 2 at 3.31 Å) and 2 Nb at 3.26 Å [NbS₆ trigonal prism]", "W1": "6 S at 2.42 Å, 4 Ta (2 at 3.22 and 2 at 3.30 Å) and 2 W at 3.26 Å [WS₆ trigonal prism]", "W2": "6 S (2 at 2.41 and 4 at 2.42 Å), 4 Nb (2 at 3.21 and 2 at 3.31 Å) and 2 W at 3.26 Å [WS₆ trigonal prism]", "S1": "2 W at 2.42 Å and 1 Ta at 2.47 Å", "S2": "2 W at 2.42 Å and 1 Nb at 2.47 Å", "S3": "1 W at 2.42 Å and 2 Ta at 2.44 Å", "S4": "1 W at 2.41 Å and 2 Nb at 2.45 Å"}, "lowest_mixture_of_other_formulas": [{"formula": "WS2", "space_group": "P6_3/mmc", "share_of_atoms": 0.5, "formation_energy_eV_per_atom": -0.916, "structure_is_from": "the Materials Project"}, {"formula": "NbS2", "space_group": "P6_3/mmc", "share_of_atoms": 0.25, "formation_energy_eV_per_atom": -1.225, "structure_is_from": "the Materials Project"}, {"formula": "TaS2", "space_group": "P6_3/mmc", "share_of_atoms": 0.25, "formation_energy_eV_per_atom": -1.209, "structure_is_from": "the Materials Project"}], "energy_above_that_mixture_meV_per_atom": 15}, "structure": {"cell": {"a": 3.257, "b": 12.291, "c": 5.651}, "sites": [["Ta", "1a", 0, 0, 0], ["Nb", "1b", 0, 0.5, 0.3455], ["W", "1c", 0.5, 0, 0.508], ["W", "1d", 0.5, 0.5, 0.8352], ["S", "2g", 0, 0.1245, 0.3423], ["S", "2g", 0, 0.3757, 1.001], ["S", "2h", 0.5, 0.127, 0.8344], ["S", "2h", 0.5, 0.3725, 0.5117]], "relaxed_in": "r²SCAN+rVV10", "before_relaxation": {"source": "a calculated one, made by putting other elements into a structure from the Materials Project or the Crystallography Open Database and relaxing it with the learned potential PET-OMat", "space_group": "Pmm2", "cell": {"a": 3.266, "b": 13.498, "c": 5.677}, "sites": [["Ta", "1a", 0, 0, 0], ["Nb", "1b", 0, 0.5, 0.3362], ["W", "1c", 0.5, 0, 0.5048], ["W", "1d", 0.5, 0.5, 0.8302], ["S", "2g", 0, 0.1142, 0.339], ["S", "2g", 0, 0.3856, 0.9939], ["S", "2h", 0.5, 0.1164, 0.8313], ["S", "2h", 0.5, 0.3827, 0.5075]]}}, "notes_on_the_results": {"notes": ["Through its 6 S, Ta shares edges with 2 Ta and 4 W. Through its 6 S, Nb shares edges with 2 Nb and 4 W. Through its 6 S, W1 shares edges with 4 Ta and 2 W. Through its 6 S, W2 shares edges with 4 Nb and 2 W.", "The strongest bonds, judged by their lengths, form layers, and the shortest contact between those is S–S at 3.53 Å.", "Weak moments appear on a coarse mesh of k-points, but not on the finest."]}, "run_times": {"relaxation_and_ground_state": ["Our DFT code, r²SCAN+rVV10 single point, 2 runs (12 atoms): 16 s (160 k-points, light settings) and 30 s (40 k-points, spin-polarised) on 4 vCPUs (AMD EPYC).", "Our DFT code, r²SCAN+rVV10 single point, 2 runs (12 atoms, 160 k-points, spin-polarised, light settings): 8 to 10 s each on 16 vCPUs (AMD EPYC).", "Our DFT code, r²SCAN+rVV10 relaxation, 4 runs (12 atoms): from 15 s (396 k-points, 4 steps) to 59 s (160 k-points, spin-polarised, 8 steps) on 16 vCPUs, summing to 2.6 min.", "Our DFT code, r²SCAN+rVV10 single point with band energies (12 atoms, 216 k-points, bands at 202 k-points): 20 s on 16 vCPUs (AMD EPYC).", "Our DFT code, r²SCAN+rVV10 single point with density of states (12 atoms, 135 k-points, 1,080-point k-mesh for the density of states): 21 s on 16 vCPUs (Intel Xeon).", "Our DFT code, r²SCAN+rVV10+SOC single point with density of states (12 atoms, 135 k-points, 1,080-point k-mesh for the density of states): 51 s on 16 vCPUs (AMD EPYC).", "Together these used 74 vCPU-minutes."]}}